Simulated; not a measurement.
{"formula": "KNiF3", "space_group": "Pm-3m", "property": "the elastic constants, and the bulk, shear and Young's moduli", "method": {"name": "small strains, starting from the crystal as relaxed in revPBE", "program": "our DFT code", "run_in": "revPBE", "as_run": ["Our DFT code strained the relaxed crystal, in revPBE."], "in_general": "The cell is strained slightly along each independent direction, its atoms are relaxed, and the elastic constants are read from the stresses, in the ground state's own method and magnetic order. The moduli are Hill's means for a dense polycrystal at 0 K. They say how a perfect crystal gives at first, and nothing of when it yields or breaks. Our DFT code, VASP or ABINIT gives the forces and stresses, and our own scripts fit the constants to them. Outside our DFT code they also relax the atoms, and they correct VASP's stress for its cutoff."}, "notes": ["Our DFT code strained the relaxed crystal, in revPBE."], "values": {"bulk_modulus_in_GPa": 65, "shear_modulus_in_GPa": 35, "Young's_modulus_in_GPa": 89}, "structure": {"cell": {"a": 4.124}, "sites": [["K", "1a", 0, 0, 0], ["Ni", "1b", 0.5, 0.5, 0.5], ["F", "3c", 0, 0.5, 0.5]], "relaxed_in": "revPBE", "starting_structure": "a measured one from the Crystallography Open Database"}, "notes_on_the_results": {"notes": ["Elastic constants in GPa (atoms relaxed under strains of about 1%): C₁₁ = 116, C₁₂ = 38.6, C₄₄ = 32.5.", "A polycrystal, by Hill's mean: bulk modulus 64.5 GPa, shear modulus 34.9 GPa, Young's modulus 88.7 GPa, Poisson's ratio 0.27."]}, "run_times": {"this_calculation": ["Our DFT code, revPBE relaxation in a fixed cell for the elastic constants, 3 runs (10 atoms, 5×5×5 k-mesh, spin-polarised, 1 step): 4 to 6 s each on 4 vCPUs (AMD EPYC), summing to 16 s."]}}